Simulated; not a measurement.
{"formula": "BaTe3", "space_group": "P-42_1m", "property": "surface energy and band edges", "of": {"face": "(1 1 0)", "terminations": ["Te, with 2 Ba at 0.56 Å beneath it as cut", "4 Te, with Te at 2.26 Å beneath it as cut"]}, "method": {"name": "r²SCAN+rVV10 on a slab", "program": "dft"}, "notes": ["The cut breaks 16.1 Ba–Te (3.61 to 4.02 Å) and 2.0 Te–Te (2.81 Å) bonds per nm², for the two new faces together.", "The slab's two sides differ, so its energy and stress are their means, and any pair of numbers is in the order of the terminations.", "The slab is bare and stoichiometric. A learned potential (PET-OMat) chose its cut.", "The values leave out spin–orbit coupling.", "The remaining notes are on the crystal's structure and ground state.", "Without spin–orbit coupling, a narrow gap in r²SCAN+rVV10 of a compound of Sb, Te, Hg or Tl can be too wide as well as too narrow."], "caution": "Some of these results are doubtful; see the notes after them.", "values": {"mean_surface_energy_J_per_m2": null, "ionisation_energy_eV": null, "electron_affinity_eV": null}, "structure": {"cell": {"a": 7.967, "c": 4.415}, "sites": [["Ba", "2a", 0, 0, 0], ["Te", "2c", 0, 0.5, 0.1175], ["Te", "4e", 0.2001, 0.7001, 0.4961]], "relaxed_in": "r²SCAN+rVV10", "starting_structure": "a calculated one from the Materials Project", "slab": {"atoms": 64, "thickness_A": 22.5, "surface_cell": {"a": 8.83, "b": 11.27, "gamma": 90.0}}}, "ground_state": {"method": "r²SCAN+rVV10", "program": "dft", "energy_above_hull_meV_per_atom": 0, "magnetic_order": "none"}, "notes_on_the_results": {"notes": ["As cut, the slab has an electric field inside, from a polar cut or from charge that passes between its sides, and it wasn't relaxed. Another termination of this face needn't have one. Such a field tilts a slab's levels, and makes its energy depend on its thickness. So its figures are unreliable, and none is given as a value."], "on_the_method": {"known_error": "None applies, since it gives no value."}}, "run_times": {"this_property": ["The learned potential PET-OMat, first guess at the structure, which DFT may not use (8 atoms): 10 s on 4 vCPUs (AMD EPYC).", "The learned potential PET-OMat, screening and relaxations of candidate slabs, 3 runs (at most 128 atoms): from 57 s (1 face) to 4.0 min (11 faces) on 16 vCPUs (AMD EPYC), summing to 6.1 min.", "r²SCAN+rVV10 relaxation in a fixed cell, 7 runs (cell with vacuum): from 19 s (16 atoms, 12 k-points, 6 steps) to 57 s (64 atoms, 4 k-points, 4 steps) on 16 vCPUs (AMD EPYC), summing to 5.1 min.", "r²SCAN+rVV10 single point, 5 runs: from 12 s (8 atoms, 54 k-points) to 30 s (16 atoms, 30 k-points) on 4 vCPUs (AMD EPYC), summing to 98 s.", "r²SCAN+rVV10 single point, 11 runs: from 17 s (32 atoms, 4 k-points, cell with vacuum) to 3.4 min (64 atoms, 35 k-points, cell with vacuum) on 16 vCPUs (AMD EPYC), summing to 9.0 min.", "r²SCAN+rVV10 single point with band energies, 3 runs (cell with vacuum): from 65 s (24 atoms, 15 k-points, bands at 26 k-points) to 3.4 min (64 atoms, 6 k-points, bands at 14 k-points) on 16 vCPUs (AMD EPYC), summing to 6.5 min.", "r²SCAN+rVV10 single point with band energies, 2 runs (8 atoms, bands at 1 k-point): 13 s (45 k-points) and 15 s (54 k-points) on 4 vCPUs (AMD EPYC).", "HSE06 single point with band energies (8 atoms, 54 k-points, bands at 6 k-points): 32 s on 16 vCPUs (AMD EPYC).", "HSE06 single point, 3 runs (cell with vacuum): from 32 s (16 atoms, 6 k-points) to 3.7 min (48 atoms, 4 k-points) on 16 vCPUs (AMD EPYC), summing to 5.8 min.", "Together these used 9.0 vCPU-hours.", "These runs were for 5 cuts of its faces together."]}}